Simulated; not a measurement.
{"formula": "ZrMo2O8", "space_group": "P-3m1", "property": "relaxed structure and formation energy", "method": {"name": "r²SCAN", "program": "dft", "known_error": "On layered and molecular crystals in our tests, it missed measured formation enthalpies by 0.09 eV per atom on average, and without dispersion forces made volumes 4% too large. Its competing phases and elements may have used any of our builds. Put on one zero, their energies agreed within 0.13 meV per atom in nine of ten, but about one magnetic run in fifty ended in another state."}, "notes": ["The hull is built from a list of measured and predicted phases of these elements, in the same method. Most of those were relaxed by a learned potential and then loosely by DFT, which in a few left the potential's cell as it was.", "In our tests the cohesive energies of 22 transition metals missed by 0.4 eV per atom on average, and a compound carries its elements' errors in proportion.", "A label such as O1 counts that element's sites, in the structure's order.", "The formation energy is relative to ω-Zr (lower in r²SCAN than its usual form), bcc Mo and O₂ molecules.", "A real form can lie above another if it is made at high pressure or temperature. DFT can also misrank two forms, as r²SCAN puts rutile above anatase, and hcp Co above bcc.", "In a wide-gap oxide of Ti, V, Nb, Ta, Mo or W, the gap in r²SCAN is typically 0 to 15% below the measured edge of absorption, by our tests."], "structure": {"cell": {"a": 5.878, "c": 6.153}, "sites": [["Zr", "1a", 0, 0, 0], ["Mo", "2d", "1/3", "2/3", 0.2897], ["O", "2d", "1/3", "2/3", 0.5659], ["O", "6i", 0.1678, 0.8322, 0.1929]], "relaxed_in": "r²SCAN", "before_relaxation": {"source": "a calculated one from the Open Quantum Materials Database", "space_group": "C2/m", "cell": {"a": 9.722, "b": 6.048, "c": 5.239, "beta": 93.61}, "sites": [["Zr", "2a", 0, 0, 0], ["Mo", "4i", 0.3411, 0, 0.3237], ["O", "4i", 0.1556, 0, 0.3024], ["O", "4i", 0.3892, 0, 0.6495], ["O", "8j", 0.112, 0.2436, 0.825]]}}, "values": {"formation_energy_eV_per_atom": -2.529, "energy_above_hull_meV_per_atom": 6, "cohesive_energy_eV_per_atom": 6.14, "band_gap_eV": 3.62, "gap_is_direct": false, "least_direct_gap_eV": 3.7, "density_g_per_cm3": 3.71, "volume_Å3_per_atom": 16.74, "magnetic_order": "none", "dimensions_of_bonding": 2, "is_polar": false, "nearest_neighbours_Å": {"Mo–O": 1.7, "Zr–O": 2.08}, "neighbours": {"Zr": "6 O at 2.08 Å [ZrO₆ octahedron]", "Mo": "4 O (1 at 1.70 and 3 at 1.79 Å) [MoO₄ tetrahedron]", "O1": "1 Mo at 1.70 Å", "O2": "1 Mo at 1.79 Å and 1 Zr at 2.08 Å (Mo–O–Zr 165°)"}, "shortest_distances_of_other_pairs_Å": {"Zr–Mo": 3.83}, "lowest_mixture_of_other_formulas": [{"formula": "MoO3", "space_group": "P2_1/c", "share_of_atoms": 0.727, "formation_energy_eV_per_atom": -2.069, "structure_is_from": "the Materials Project"}, {"formula": "ZrO2", "space_group": "P2_1/c", "share_of_atoms": 0.273, "formation_energy_eV_per_atom": -3.742, "structure_is_from": "the Materials Project"}], "energy_above_that_mixture_meV_per_atom": -3}, "measured": ["Measured on ZrMo2O8 (monoclinic, C2/c): density 4.771 g/cm³ (powder, X-ray density, X-ray diffraction).", "Measured on Zr(MoO4)2 (phase not stated): density 3.9 g/cm³.", "Measured on ZrMo2O8 (C2/c): volume 13.00 Å³/atom (diffraction)."], "notes_on_the_results": {"notes": ["DFT reaches this structure both by itself and after a learned potential has taken the relaxation's first steps. No distortion of lower symmetry was looked for, except any that an order of spins or orbitals brings, so the crystal may be unstable against one.", "The crystal's relaxation began in space group C2/m with 11 atoms in the primitive cell, and ended within 0.03 Å of the higher symmetry of space group P-3m1.", "Through its 6 O, Zr shares corners with 6 Mo. Through its 4 O, Mo shares corners with 3 Zr.", "The strongest bonds, judged by their lengths, form layers, and the shortest contact between those is O–O at 3.29 Å.", "The crystal lies 6 meV per atom above another structure of this formula, a measured one (COD 1540280) in space group C2/c. That structure has a formation energy of −2.535 eV per atom and 13.1 Å³ per atom, and is listed with 22 atoms in its primitive cell. On its own mesh of k-points, that structure's gap is 3.3 eV in r²SCAN.", "The MoO₃ in the mixture lies 28 meV per atom below a measured form, which is in space group Pnma (COD 9014987).", "The relaxed crystal is itself among the listed phases, one from the Materials Project, and the Materials Project or the COD lists a sample in that entry's space group, which needn't be the relaxed crystal's.", "No moments survive from a start with parallel spins.", "The band gap is indirect, from M to Γ. The least direct gap lies at Γ."]}, "run_times": {"relaxation_and_ground_state": ["The learned potential PET-MAD, first guess at the structure, which DFT may not use (11 atoms): 17 s on 4 vCPUs (Intel Xeon).", "r²SCAN single point, 2 runs (11 atoms, spin-polarised): 11 s (50 k-points) and 12 s (72 k-points) on 4 vCPUs (AMD EPYC).", "r²SCAN relaxation, 4 runs (11 atoms): from 7 s (36 k-points, 3 steps) to 25 s (50 k-points, 11 steps) on 4 vCPUs (AMD EPYC), summing to 61 s.", "r²SCAN relaxation (11 atoms, 240 k-points, 2 steps): 8 s on 16 vCPUs (AMD EPYC).", "r²SCAN single point with band energies, 2 runs (11 atoms, 50 k-points): 8 s (bands at 20 k-points) and 17 s (bands at 86 k-points) on 4 vCPUs (AMD EPYC).", "Together these used 11 vCPU-minutes."]}}